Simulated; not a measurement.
{"title": "Selective deposition: Mo(CO)₆ [hexacarbonylmolybdenum] on a layer of the inhibitor PhSH [benzenethiol] on bare TiN(100)", "layer": {"each_molecule_binds_by": "PhSH → C₆H₅S* + ½ H₂", "molecules_in_the_full_cell": 5, "molecules_per_nm2": 2.8, "note": "The layer is taken as given here, whether or not it would form and last at a process's temperature."}, "notation": "A star marks what is bound to the surface, and an inhibitor's group is written as its formula in square brackets.", "series": [{"series": "Selective deposition: Mo(CO)₆ [hexacarbonylmolybdenum] on a layer of PhSH [benzenethiol] on each surface", "what_changes": "the surface"}, {"series": "Selective deposition: each precursor on a layer of PhSH [benzenethiol] on bare TiN(100)", "what_changes": "the precursor"}, {"series": "Selective deposition: Mo(CO)₆ [hexacarbonylmolybdenum] on a layer of each inhibitor on bare TiN(100)", "what_changes": "the inhibitor"}], "method": {"slab": "The slab was cut from the bulk crystal, with 4 atomic layers. The lowest 2 are held at the bulk's places. Its pattern was then repeated in a wider cell. Learned potentials proposed the layer's packing. For this record DFT relaxed all but the 80 held atoms of the slab's 220 (Ti₈₀C₃₀H₂₅N₈₀S₅), in a periodic cell of 13.36 by 13.36 Å at 90° (1.78 nm²) that is 27.5 Å high. Those atoms and that height are the full layer's.", "dft": "Plane-wave PAW DFT, with a cutoff of 540 eV (around which the plane waves fade out), a 2×2 mesh of k-points shifted from Γ by 0.5 and 0.5 of a step, Gaussian smearing of 0.2 eV and a dipole correction. Each gas is one molecule in a box, at the same cutoff. Structures were converged on r²SCAN+rVV10's own forces, to 0.05 eV/Å, or at worst 0.1, unless a doubt says otherwise, by our optimiser, in which a learned potential only chooses the next point. Each energy is then a single point with a search for lower electronic states, magnetic ones included. The values in optB88-vdW and rev-vdW-DF2 are such single points on r²SCAN+rVV10's structures, and not those methods' own minima or saddles.", "search": "The structures were proposed by the potential PET-MAD (PET-MAD-S 1.6, learned from r²SCAN without spin), with D3(BJ) added. For binding, the whole precursor was dropped on the layer from up to 24 starts, and the lowest were briefly annealed with the layer. A reaction's own start counts as bound too, unless the potential's way in to it has a hump that would hinder it. A lower start behind such a hump is noted, or listed as a reaction if it binds by over 1.8 eV. Each search's energies count from the lowest, in DFT, of a few forms of the layer alone, among them any lower one that it had itself made. These reactions were searched, unless a note says otherwise: the sort that is fastest on the clean face and up to two others, at the roomiest places that the layer leaves, and the likeliest of a few sorts of attack on the inhibitor. For each, the precursor was lowered into the layer from up to 24 starts, held with its bonds half made, and annealed. The lowest structures were climbed to saddles, or scanned along those bonds. Where the top was low, the precursor was also drawn back out by stages, to look for a higher point on its way in. DFT then converged the best path's top and its products, but didn't follow the path between them. A saddle has a negative curvature in DFT along the reacting bonds, and may have soft unstable motions besides. Where none was reached, the top is a structure that springs held, without the springs' energy, which can lie above or below the true saddle. Where the way in has a top too, the values are for the one whose free energy at 500 K is estimated to be higher, and each rate takes whichever is higher by its own method and temperature. Where the best pose bound unusually weakly in DFT, and had disturbed the layer or bonded to it, the precursor was also dropped on the undisturbed layer, and that pose is given if it's clearly lower. A second learned potential also annealed some of the best structures, and its structure is used where DFT found that clearly lower. Where that had lowered a saddle much, its products were also relaxed from there, and are given if they're clearly lower. A lower pose or path, or another reaction altogether, may exist.", "warnings": "The optimiser's points go through the program's interface for dynamics, which can warn of a trajectory's energy whenever the search jumps to an unrelated structure. A real change of electronic state at a given structure shows against its single point, and is then listed as a doubt.", "states": "All of these are r²SCAN+rVV10's, unless a key names another method. An atom's number is its place in the cell, and a bonded neighbour is any atom within about 1.3 times the sum of the covalent radii, which at a saddle can be a mere contact. Energies count from the surface before the step, with any arriving gas far away. Atoms' moments are Hirshfeld's. The dipole is the whole cell's, and is positive where its positive end is on top. The room above a site is the mean distance to the inhibitors' nearest heavy atom from points 1.5, 3 and 4.5 Å above it, each counted up to 6 Å. Positions are those of the precursor and the atoms that hold it, with the vacuum along +z.", "rates": "Rates are by transition-state theory, from each named method's energies on r²SCAN+rVV10's structures, with a value for each temperature. The spread is the range of the methods' logarithms. rev-vdW-DF2 and optB88-vdW are close kin, so their agreement shows little. Gases are ideal, with their translation, rigid rotation, symmetry number and spin. Estimated vibrations come from a rule of ours, which turns a gas's rigid motions into soft vibrations and is fitted to calculated ones, so their prefactors are only typical ones. On 919 calculated states, most of them outside that fit, it misses the free energy's thermal part by 12% on average (about 13-fold in a rate at 280 °C), and by far more with bulky ligands, so it's shifted to match a like calculated state where there is one. For a bulky precursor that is bonded or reacting on an insulator's layer, that shift instead comes from fits of ours to how tightly its structure is held, made on about 4,000 calculated states. With each face left out in turn, they miss those states' thermal part by 5% on average (about threefold in a rate at 250 °C). They're less sure in the most crowded states, and at a top that is no saddle. On a conductor's layer the same fits are used, and are less sure, since they were made on insulators. They're corrected there by half of their mean miss on the clean face, for that precursor or else for others. Every site is taken to cover 0.2 nm², to match the calculated one, to ignore its neighbours and to trap each molecule that strikes it while it's empty. Desorption follows from that by detailed balance. “At once” marks a constant over kT/h, about 10¹³ s⁻¹, where this theory fails and no spread is given. A reaction's rate is how fast an unreacted site is converted for good, if that were its only reaction. A product can fall back until its by-product leaves, or until a further step uses it up, which is assumed to take a second. Only the time that a site spends unreacted is counted, so a rate can exceed that step's. The rate includes the wait for a molecule, so it can't exceed the collisions, and methods that all reach that limit may still differ on the barrier. Tunnelling, other conformers and a weakly bound molecule's free gliding are left out, so the spread isn't the whole error. These are single steps on an ideal face, and not rates of growth."}, "known_errors": ["A second check judged r²SCAN+rVV10's mean errors by pass marks that we fixed beforehand. Its measurements are mostly of small molecules, and its desorptions mostly of weakly bound ones, near 200 K. The 55 free-energy barriers to desorption from metals were 22% off, mostly too high, which passes, but is no better than guessing one value for all (rev-vdW-DF2 was 30% off, mostly too low, and misses). Without Au and Ag r²SCAN+rVV10's error is 32%, which would miss. The 31 on bare oxides and graphite were 18% off, which passes (rev-vdW-DF2 was 29% off, and misses). The 20 prefactors of desorption were 1.5 decades off, mostly too high, which only just passes, but is no better than guessing one value for all. The 16 free-energy barriers to a first reaction on metals were 26% off, mostly too low, which misses (rev-vdW-DF2 was 26% off, mostly too low, and misses). The 14 free-energy barriers to a layer's decomposition on metals were 51% off, mostly too high, which misses, and is no better than guessing one value for all (rev-vdW-DF2 was 50% off, and misses). The worst was four times too high, in a perfect layer that left its fragments no free site, and 3 more layers gave no value. The 10 chances that a precursor reacts at a collision were 4.2 decades off, too high in 8, which misses, and is no better than guessing one value for all (rev-vdW-DF2 was 4.0 decades off, too high in 8, and misses). About half of those references are our estimates from the dose that saturates a face, whereas the calculation is for its best site. The 12 chances that H₂ or CH₄ reacts at a collision with a metal were 1.6 decades off, too high in 12, which passes (rev-vdW-DF2 was 1.0 decades off, too high in 10, and passes). The 43 full layers' densities were 27% off, which misses. On metals the outcome was right for 42 of 43 molecules that react on heating, and 18 of 27 that leave whole, which misses. Another 5 of its slowest cases hadn't ended. No rate was checked for a precursor of Mo, Ru or Hf, on a native oxide, or for any precursor on a layer.", "The layer is one packing in a small periodic cell, on an ideal slab, and a missing molecule repeats in every cell. A real layer has a range of gaps, and boundaries and dirt, and can spread aside to make room. A co-reactant can also change it, as by hydrolysing a silane's remaining ligands. So these numbers don't say whether a real film grows. No barrier in a layer has been checked against a measurement.", "Forty cases on layers were searched again, from another seed and with twice the effort. In r²SCAN+rVV10, 76 bound states moved by 0.06 eV on average (5% of the binding), and three were lower by 0.2 to 0.9 eV. 126 reactions' tops moved by 0.15 eV (13% of their mean distance from the gas's level): 12 were lower by 0.2 to 1.3 eV, and 14 higher by 0.2 to 1.0. Both searches share their potentials and their rules for sites, and can miss the same path.", "Outside the rates, energies are electronic ones, extrapolated to no smearing, with no zero-point, thermal or entropy terms and no spin–orbit coupling. They hold for this slab and coverage, and the slab's size wasn't varied for this case.", "These are calculated steps on ideal slabs, and no forecast of whether or where a film grows, even where the methods agree. A rule that we built on such steps called 22 of 50 published cases of selective deposition rightly (44%), where always saying “no selectivity” gets 25."], "on_the_full_layer": {"the_layer_alone": {"room_above_the_roomiest_site_Å": 2.6, "work_function_eV": 3.99, "dipole_e_Å": -1.47}, "binding": {"doubts": ["Some of these results are doubtful; see the notes after them."], "value": {"quantity": "adsorption energy of the whole precursor, which is negative where it binds", "eV": {"r²SCAN+rVV10": -0.52, "optB88-vdW": -0.64, "rev-vdW-DF2": -0.42}, "agreement": "The slab's 3 methods with dispersion agree on the sign, and span 0.22 eV, or 42% of r²SCAN+rVV10's value."}, "held_by": "no bond or hydrogen bond, going by distances", "shortest_distances_Å": {"its O to an inhibitor's H": 2.6}, "height_of_its_Mo_above_the_undisturbed_layer's_highest_heavy_atom_Å": 1.2, "bader_charge_of_the_bound_molecule_e": -0.04, "notes": ["optB88-vdW's values are less sure, since the program warned of the bound precursor (density in vacuum).", "rev-vdW-DF2's values are less sure, since the program warned of the bound precursor (density in vacuum)."], "notes_on_the_results": {"doubts": ["The program warned of the electronic state or energy of the bound precursor (density in vacuum)."]}}, "reactions": [{"sort": "scission of its Mo–CO bond", "equation": "Mo(CO)₆ → Mo(CO)₅* + CO*"}, {"sort": "an attack at a lone pair of the inhibitor's S", "equation": "[C₆H₅S]* + Mo(CO)₆ → [C₆H₅S]Mo(CO)₅* + CO"}], "not_searched": ["The clean face's reaction Mo(CO)₆ → MoC₆O₆*, with new covalent bonds wasn't searched here."], "rates": {"celsius": [150, 250, 350], "gas_pressure_Pa": 10, "log10_collisions_with_a_site_per_second": [4.2, 4.2, 4.1], "the_whole_molecule": {"vibrations": "estimated", "entropy_of_adsorption_J_per_mol_K_at_250_C_and_1_bar": -162, "desorption": {"log10_prefactor_per_second_at_250_C": 16.4, "arrhenius_activation_energy_eV_at_250_C": {"r²SCAN+rVV10": 0.4, "optB88-vdW": 0.53}, "log10_rate_constant_per_second": {"r²SCAN+rVV10": [11.6, 12.5, "at once"], "rev-vdW-DF2": [12.7, "at once", "at once"], "optB88-vdW": [10.1, 11.3, 12.1], "spread": [2.6, null, null]}}, "log10_share_of_sites_taken_if_it_did_not_react": {"r²SCAN+rVV10": [-7.4, -8.4, -9.0], "rev-vdW-DF2": [-8.5, -9.3, -9.8], "optB88-vdW": [-5.9, -7.2, -8.0], "spread": [2.6, 2.1, 1.8]}}, "reactions": [{"equation": "Mo(CO)₆ → Mo(CO)₅* + CO*"}, {"equation": "[C₆H₅S]* + Mo(CO)₆ → [C₆H₅S]Mo(CO)₅* + CO, where the inhibitor's group is in square brackets", "vibrations": "estimated", "over_its_transition_state_from_the_bound_molecule": {"log10_prefactor_per_second_at_250_C": 11.0, "arrhenius_activation_energy_eV_at_250_C": {"r²SCAN+rVV10": 1.12, "rev-vdW-DF2": 1.19, "optB88-vdW": 1.09}, "log10_rate_constant_per_second": {"r²SCAN+rVV10": [-2.3, 0.3, 2.0], "rev-vdW-DF2": [-3.1, -0.4, 1.4], "optB88-vdW": [-1.9, 0.6, 2.3], "spread": [1.2, 1.0, 0.9]}}, "log10_reverse_rate_constant_per_second": {"r²SCAN+rVV10": [4.4, 5.9, 6.8], "rev-vdW-DF2": [4.6, 6.0, 7.0], "optB88-vdW": [4.3, 5.7, 6.7], "spread": [0.3, 0.3, 0.3]}, "desorption_of_its_by_product": "at once", "log10_chance_that_a_colliding_molecule_reacts_before_it_leaves": {"r²SCAN+rVV10": [-13.9, -12.3, -11.1], "rev-vdW-DF2": [-15.8, -13.9, -12.5], "optB88-vdW": [-12.0, -10.7, -9.9], "spread": [3.8, 3.2, 2.6]}, "log10_rate_per_site_per_second_if_it_were_the_only_reaction": {"r²SCAN+rVV10": [-9.7, -8.1, -7.0], "rev-vdW-DF2": [-11.6, -9.7, -8.4], "optB88-vdW": [-7.8, -6.6, -5.7], "spread": [3.8, 3.1, 2.7]}}]}}, "run_times": ["annealing of the layer with the learned potential PET-MAD and D3(BJ), 2 runs (208 to 220 atoms): 441 to 532 s each on 16 vCPUs (AMD EPYC, Intel Xeon).", "search for the precursor's poses on the layer with the learned potential PET-MAD and D3(BJ), 2 runs (221 to 233 atoms): 913 to 1,059 s each on 16 vCPUs (AMD EPYC).", "search for the precursor's reaction in the layer with the learned potential PET-MAD and D3(BJ), 4 runs (221 to 233 atoms): 1,996 to 3,866 s each on 16 vCPUs (AMD EPYC, Intel Xeon).", "r²SCAN+rVV10 relaxation of a molecule in the DFT code, with the learned potential PET-MAD choosing the steps, 2 runs (2 to 13 atoms): 14 to 85 s each on 8 vCPUs (AMD EPYC).", "r²SCAN+rVV10 single point of a molecule in the DFT code, with a search for lower electronic states, 2 runs (2 to 13 atoms): 18 to 46 s each on 8 vCPUs (AMD EPYC).", "r²SCAN+rVV10 relaxation, with the learned potential PET-MAD choosing the steps, 20 runs (208 to 233 atoms): 125 to 1,656 s each on 16 vCPUs (AMD EPYC, Intel Xeon).", "anneals by molecular dynamics, and relaxations with a learned potential, and not DFT, 8 runs (221 to 233 atoms): 95 to 217 s each on one shared H100.", "r²SCAN+rVV10 single point, with a search for lower electronic states, 15 runs (208 to 233 atoms): 1,213 to 4,224 s each on 16 vCPUs (AMD EPYC, Intel Xeon).", "a run of the DFT code that needed more memory (220 atoms): 1,206 s on 16 vCPUs (AMD EPYC).", "r²SCAN+rVV10 single point, with a search for lower electronic states, 2 runs (220 to 233 atoms): 921 to 1,149 s each on 32 vCPUs (AMD EPYC, Intel Xeon).", "r²SCAN+rVV10 search for a saddle in the DFT code, with the learned potential PET-MAD choosing the steps, 8 runs (221 to 233 atoms): 602 to 4,765 s each on 16 vCPUs (AMD EPYC, Intel Xeon).", "r²SCAN+rVV10 search for a saddle in the DFT code, with the learned potential PET-MAD choosing the steps (233 atoms): 2,615 s on 32 vCPUs (AMD EPYC).", "rev-vdW-DF2 single point, with a search for lower electronic states, 14 runs (208 to 233 atoms): 375 to 1,518 s each on 16 vCPUs (AMD EPYC, Intel Xeon).", "optB88-vdW single point, with a search for lower electronic states, 14 runs (208 to 233 atoms): 408 to 2,342 s each on 16 vCPUs (AMD EPYC, Intel Xeon).", "rev-vdW-DF2 single point of a molecule in the DFT code, with a search for lower electronic states, 2 runs (2 to 13 atoms): 12 to 25 s each on 8 vCPUs (AMD EPYC).", "optB88-vdW single point of a molecule in the DFT code, with a search for lower electronic states, 2 runs (2 to 13 atoms): 10 to 25 s each on 8 vCPUs (AMD EPYC).", "rev-vdW-DF2 single point, with a search for lower electronic states, 2 runs (221 to 233 atoms): 923 to 1,022 s each on 32 vCPUs (Intel Xeon).", "optB88-vdW single point, with a search for lower electronic states, 2 runs (221 to 233 atoms): 1,117 to 1,927 s each on 32 vCPUs (Intel Xeon).", "search for the precursor's poses on the undisturbed layer with the learned potential PET-MAD and D3(BJ) (233 atoms): 370 s on 16 vCPUs (AMD EPYC)."]}